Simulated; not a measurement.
{"formula": "TaNi15Zn4", "space_group": "P4/mmm", "property": "Bader charges", "method": {"name": "r²SCAN, with Bader's analysis of the density", "program": "our DFT code", "known_error": "In our tests on over 100 crystals, our DFT code's and VASP's mean charges of an element differed by 0.01 e in the median, and by about 0.3 e at most, in perchlorates, where our DFT code's match a calculation with all the electrons."}, "notes": ["Sites are numbered by element in the order of the structure's list, and are given only where an element's atoms differ by 0.05 e or more.", "A Bader charge is not an oxidation state: in a salt it's usually smaller, and in an alloy it also counts how the atoms share the space.", "Our own script averages the atoms' charges, and gives any maximum of the density on a bond between two like atoms of a non-metal or metalloid to those atoms.", "Electrons between the atoms, as in an electride, count as an atom's unless the density has a maximum there.", "The values leave out spin–orbit coupling.", "The remaining notes are on the crystal's structure and ground state.", "r²SCAN can give a metal moments that are too large, or that the real one lacks, and can choose the wrong order."], "caution": "The crystal's structure or ground state is in some doubt; see the notes after the results.", "values": {"mean_charges_e": {"Ta": 1.36, "Ni": -0.17, "Zn": 0.32}, "charges_of_unlike_sites_e": {"Ni1": -0.45, "Ni2": -0.11, "Ni3": -0.1, "Ni4": -0.1, "Ni5": -0.28, "Ni6": -0.11}, "mean_basin_volumes_Å3": {"Ta": 12.1, "Ni": 11.3, "Zn": 10.5}}, "structure": {"cell": {"a": 3.567, "c": 17.621}, "sites": [["Ta", "1a", 0, 0, 0], ["Ni", "1c", 0.5, 0.5, 0], ["Ni", "2e", 0, 0.5, 0.5], ["Ni", "2h", 0.5, 0.5, 0.203], ["Ni", "2h", 0.5, 0.5, 0.4012], ["Ni", "4i", 0, 0.5, 0.1034], ["Ni", "4i", 0, 0.5, 0.3021], ["Zn", "2g", 0, 0, 0.2041], ["Zn", "2g", 0, 0, 0.4011]], "relaxed_in": "r²SCAN", "starting_structure": "a calculated one from the Alexandria database"}, "ground_state": {"method": "r²SCAN", "program": "our DFT code", "energy_above_hull_meV_per_atom": 16, "magnetic_order": "ferromagnetic", "kind_of_order_is_decided_in_this_method": false}, "notes_on_the_results": {"notes": ["The remaining notes are on the crystal's structure and ground state.", "The magnetic order is undecided, since the lowest states are too close to rank with confidence."]}, "run_times": {"this_property": ["Our DFT code, r²SCAN single point with Bader charges (20 atoms, 968 k-points, spin-polarised): 7.8 min on 16 vCPUs (Intel Xeon)."]}}